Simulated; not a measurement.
{"material": "V₂AlC on ZnSe(001)", "family": "metallic compounds on III–V and II–VI semiconductors", "design": {"semiconductor": "ZnSe", "face": "(001)", "contact": "V2AlC"}, "name": "V₂AlC on ZnSe(001)", "semiconductor": "ZnSe", "semiconductor_face": "(001)", "contact": "V2AlC", "contact_structure": "MAX phase", "contact_space_group": "P6_3/mmc", "spin": "none, so any magnetic order is left out", "terminating_element": null, "segregated_element": null, "method": "Periodic cells of alternating semiconductor and contact, each with two interfaces and its own orientation of the contact, which takes the strain. The learned potential PET-MAD chose each cell's endings and arrangement. Our DFT code then relaxed all but the semiconductor's middle in r²SCAN (PAW, 480 eV). A barrier joins r²SCAN's Fermi level to the bulk's HSE06 band edges through the electrostatic potential in that middle, with spin–orbit coupling in the valence edge. It and the interface energy are means of the cell's two interfaces. The interface energy is against the bulk semiconductor and the strained contact, whose strain energy is the learned potential's, at the chemical potentials given, which are in the middle of any range that is left free, and against the pure element for any added atoms. That with no reservoir has each cell at the potentials that favour it least, of those that the two crystals allow. A relaxation has settled once its forces are under 0.12 eV/Å and the next step promises under 0.03 eV, or once they are under 0.35 eV/Å and two steps have gained under 0.03 eV.", "check_against_measurements": {"summary": "This method failed its comparison with measurements on such contacts. Against 47 published barriers of cleanly laid contacts on III–V crystals, nearly all pure metals and two on an antimony-covered face, it was 0.30 eV off (root mean square), and 0.19 eV too low on average. The difference between two contacts on one crystal was 0.22 eV off, which is worse than the 0.17 eV of predicting none, though the difference between two semiconductors under one metal did beat that. These compounds, the ordered alloys and interface energies are unchecked. So these values are this method's, and aren't known to be a real contact's.", "properties": {}}, "notes": ["with one cell, the barrier is that of the arrangement found, and another search could give a different one", "every interface is clean and at 0 K; the search lets the outer 3 to 4 Å of each crystal mix, which for a reactive metal can take up most or all of the contact, as that may be only 11 Å thick", "the search is short and can miss the lowest arrangement, and the barriers have no image lowering or band bending", "the k-mesh is shifted to leave out the zone's centre, so states at a band's very edge aren't sampled; a negative barrier means that the Fermi level lies in the band, and its size is rough", "VASP supplied the band edges' small steps from the k-mesh to the true extrema, and the spin–orbit shift", "the comparison with measurements above has no II–VI crystal; in a separate one, electron barriers on ZnS, ZnTe and CdTe were nearly 0.4 eV too low"], "caution": "Some of these results are doubtful; see the notes after them.", "electron_barrier_eV": 0.71, "hole_barrier_eV": 1.58, "hse06_band_gap_eV": 2.29, "interface_energy_J_per_m2": 0.49, "interface_energy_with_no_reservoir_J_per_m2": 1.98, "values_are": "means over the cells", "cells_without_a_result": 0, "barrier_standard_error_eV": 0.28, "barrier_standard_error_is": "from the difference between a cell's two interfaces", "chemical_potentials_against_the_elements_eV": {"Zn": -0.85, "Se": -0.85, "V": -0.41, "Al": -0.82, "C": -0.82}, "cells": [{"contact_face": "(0001)", "contact_strains_percent": [4.0, 0.0], "area_angstrom2": 112.4, "formula": "C60Al45Se65V120Zn55", "electron_barrier_eV": 0.71, "hole_barrier_eV": 1.58, "interface_energy_J_per_m2": 0.49, "rough_electron_barriers_at_the_semiconductors_upper_and_lower_faces_from_the_field_in_its_middle_eV": [0.43, 0.98], "k_mesh": [4, 2, 1], "largest_force_eV_per_angstrom": 0.111, "relaxation_settled": true, "thickest_mixed_layer_angstrom": 0.0, "contact_atoms": 225, "contact_atoms_over_3.6_angstrom_from_the_semiconductors": 165, "structure_from_the_learned_potential": {"lattice_angstrom": [[4.007, 8.015, 0.0], [-12.022, 4.007, 0.0], [0.083, 4.29, 48.431]], "species": ["V", "V", "V", "V", "V", "V", "V", "V", "V", "V", "V", "V", "V", "V", "V", "C", "C", "C", "C", "C", "C", "C", "C", "C", "C", "C", "C", "C", "C", "C", "V", "V", "V", "V", "V", "V", "V", "V", "V", "V", "V", "V", "V", "V", "V", "Se", "Se", "Se", "Se", "Se", "Se", "Se", "Se", "Zn", "Zn", "Zn", "Zn", "Zn", "Zn", "Se", "Se", "Se", "Se", "Se", "Se", "Se", "Zn", "Zn", "Zn", "Zn", "Zn", "Zn", "Zn", "Se", "Se", "Se", "Se", "Se", "Se", "Se", "Zn", "Zn", "Zn", "Zn", "Zn", "Zn", "Zn", "Se", "Se", "Se", "Se", "Se", "Se", "Se", "Zn", "Zn", "Zn", "Zn", "Zn", "Zn", "Zn", "Se", "Se", "Se", "Se", "Se", "Se", "Se", "Zn", "Zn", "Zn", "Zn", "Zn", "Zn", "Zn", "Se", "Se", "Se", "Se", "Se", "Se", "Se", "Zn", "Zn", "Zn", "Zn", "Zn", "Zn", "Zn", "Se", "Se", "Se", "Se", "Se", "Se", "Se", "Zn", "Zn", "Zn", "Zn", "Zn", "Zn", "Zn", "Se", "Se", "Se", "Se", "Se", "Se", "Se", "Zn", "Zn", "Zn", "Zn", "Zn", "Zn", "Zn", "Se", "Se", "Se", "Se", "Se", "Se", "Se", "Se", "V", "V", "V", "V", "V", "V", "V", "V", "V", "V", "V", "V", "V", "V", "V", "C", "C", "C", "C", "C", "C", "C", "C", "C", "C", "C", "C", "C", "C", "C", "V", "V", "V", "V", "V", "V", "V", "V", "V", "V", "V", "V", "V", "V", "V", "Al", "Al", "Al", "Al", "Al", "Al", "Al", "Al", "Al", "Al", "Al", "Al", "Al", "Al", "Al", "V", "V", "V", "V", "V", "V", "V", "V", "V", "V", "V", "V", "V", "V", "V", "C", "C", "C", "C", "C", "C", "C", "C", "C", "C", "C", "C", "C", "C", "C", "V", "V", "V", "V", "V", "V", "V", "V", "V", "V", "V", "V", "V", "V", "V", "Al", "Al", "Al", "Al", "Al", "Al", "Al", "Al", "Al", "Al", "Al", "Al", "Al", "Al", "Al", "V", "V", "V", "V", "V", "V", "V", "V", "V", "V", "V", "V", "V", "V", "V", "C", "C", "C", "C", "C", "C", "C", "C", "C", "C", "C", "C", "C", "C", "C", "V", "V", "V", "V", "V", "V", "V", "V", "V", "V", "V", "V", "V", "V", "V", "Al", "Al", "Al", "Al", "Al", "Al", "Al", "Al", "Al", "Al", "Al", "Al", "Al", "Al", "Al"], "cartesian_positions_angstrom": [[-0.794, 3.871, -15.638], [-2.389, 6.272, -15.634], [-3.728, 3.602, -15.628], [-11.236, 5.456, -15.624], [-1.047, 8.944, -15.625], [-6.668, 3.37, -15.617], [-4.039, 8.647, -15.608], [-8.257, 5.767, -15.61], [0.564, 6.549, -15.606], [-5.332, 6.029, -15.58], [-5.652, 11.06, -15.577], [-8.562, 10.806, -15.567], [-2.135, 1.183, -15.567], [-9.849, 8.171, -15.553], [-6.918, 8.408, -15.542], [-2.299, 4.544, -14.562], [-2.577, 9.665, -14.556], [-8.197, 4.074, -14.544], [-0.741, 2.189, -14.532], [-0.968, 7.254, -14.529], [-3.648, 1.925, -14.521], [-5.219, 4.305, -14.509], [-9.816, 6.45, -14.508], [0.614, 4.862, -14.505], [-3.887, 6.979, -14.482], [-11.16, 3.783, -14.471], [-5.505, 9.389, -14.432], [-6.836, 6.707, -14.434], [-8.48, 9.117, -14.426], [1.942, 7.546, -14.422], [0.637, 3.142, -13.497], [-9.676, 4.788, -13.483], [-4.045, 10.393, -13.483], [-0.917, 5.562, -13.469], [-3.768, 5.279, -13.463], [-2.488, 8.004, -13.471], [-5.135, 2.599, -13.439], [-6.733, 5.004, -13.384], [-7.112, 10.05, -13.373], [-0.595, 0.52, -13.365], [-8.347, 7.37, -13.362], [-2.247, 2.894, -13.348], [1.986, 5.905, -13.338], [0.371, 8.243, -13.344], [-5.409, 7.676, -13.28], [-7.001, 8.394, -11.59], [-5.138, 5.741, -11.585], [-8.505, 10.925, -11.563], [-8.454, 5.494, -11.553], [-3.57, 9.068, -11.531], [0.212, 6.441, -11.52], [-3.854, 1.903, -11.421], [-0.092, 2.159, -11.404], [-2.177, 4.872, -11.209], [-1.899, 9.795, -9.798], [1.962, 6.094, -9.773], [-10.157, 5.882, -9.726], [-1.985, 2.015, -9.717], [-5.877, 5.994, -9.254], [-2.055, 4.191, -8.736], [-10.074, 3.823, -8.584], [-9.966, 8.028, -8.58], [-1.959, 7.811, -8.518], [-6.075, 3.805, -8.442], [-5.947, 8.133, -8.431], [1.996, 8.056, -8.376], [-0.016, 4.069, -7.186], [-3.988, 4.008, -7.108], [-3.926, 8.016, -7.083], [-8.187, 3.971, -7.073], [-11.921, 4.029, -7.055], [-7.916, 8.012, -7.048], [-0.098, 8.036, -7.038], [-0.01, 2.07, -5.718], [0.001, 5.997, -5.68], [-8.026, 5.991, -5.68], [-8.024, 10.026, -5.658], [-3.991, 2.03, -5.667], [-3.997, 5.987, -5.676], [-4.007, 10.008, -5.644], [-6.011, 10.018, -4.25], [-10.018, 6.011, -4.25], [-6.011, 2.004, -4.25], [-6.011, 6.011, -4.25], [2.004, 6.011, -4.25], [-2.004, 2.004, -4.25], [-2.004, 6.011, -4.25], [-10.018, 4.007, -2.834], [-10.018, 8.014, -2.834], [-6.011, 4.007, -2.834], [-6.011, 8.014, -2.834], [2.004, 8.014, -2.834], [-2.004, 4.007, -2.834], [-2.004, 8.014, -2.834], [-4.007, 8.014, -1.417], [-8.014, 4.007, -1.417], [0.0, 8.014, -1.417], [-4.007, 4.007, -1.417], [-8.014, 8.014, -1.417], [0.0, 0.0, -1.417], [0.0, 4.007, -1.417], [-4.007, 10.018, 0.0], [-8.014, 6.011, 0.0], [-4.007, 2.004, 0.0], [-4.007, 6.011, 0.0], [-8.014, 10.018, 0.0], [0.0, 2.004, 0.0], [0.0, 6.011, 0.0], [-2.004, 6.011, 1.417], [-2.004, 10.018, 1.417], [2.004, 6.011, 1.417], [-2.004, 2.004, 1.417], [-6.011, 6.011, 1.417], [-6.011, 10.018, 1.417], [-10.018, 6.011, 1.417], [-2.004, 8.014, 2.834], [-6.011, 4.007, 2.834], [2.004, 8.014, 2.834], [-2.004, 4.007, 2.834], [-6.011, 8.014, 2.834], [-10.018, 4.007, 2.834], [-10.018, 8.014, 2.834], [0.0, 4.007, 4.25], [0.0, 8.014, 4.25], [-8.014, 8.014, 4.25], [0.0, 0.0, 4.25], [-4.007, 4.007, 4.25], [-4.007, 8.014, 4.25], [-8.014, 4.007, 4.25], [0.051, 6.016, 5.708], [-3.989, 1.998, 5.664], [-8.072, 10.001, 5.677], [-0.015, 2.009, 5.681], [-3.964, 6.042, 5.686], [-3.979, 10.004, 5.706], [-8.037, 6.005, 5.659], [-6.048, 9.848, 7.009], [-6.01, 6.13, 7.013], [-10.031, 6.014, 7.067], [-2.009, 1.879, 7.094], [-1.939, 6.173, 7.084], [-1.936, 10.002, 7.09], [2.025, 6.044, 7.218], [-2.031, 4.08, 8.356], [-10.154, 3.921, 8.359], [-5.963, 4.07, 8.403], [-6.291, 7.982, 8.535], [1.78, 8.012, 8.619], [-9.943, 7.872, 8.678], [-1.926, 8.116, 8.707], [-8.105, 3.844, 9.518], [-4.192, 8.112, 9.526], [-0.095, 3.904, 9.695], [3.863, 7.917, 9.731], [-3.974, 4.349, 9.768], [-0.928, 8.105, 11.094], [-9.439, 7.466, 11.127], [-0.102, 1.853, 11.307], [-3.721, 6.379, 11.336], [-5.182, 10.008, 11.392], [0.468, 5.711, 11.412], [-8.24, 10.06, 11.418], [-7.853, 5.288, 11.439], [-3.271, 2.741, 11.483], [-6.313, 2.494, 11.501], [2.338, 5.097, 13.206], [-9.287, 3.983, 13.224], [-6.683, 9.385, 13.242], [-4.793, 1.834, 13.252], [3.719, 7.771, 13.25], [-1.797, 2.12, 13.28], [-6.453, 4.25, 13.273], [-3.472, 4.523, 13.283], [-3.73, 9.606, 13.304], [0.697, 7.412, 13.306], [-2.214, 7.139, 13.331], [-5.032, 6.893, 13.364], [1.052, 2.393, 13.377], [-8.071, 6.664, 13.372], [-0.544, 4.8, 13.398], [-6.776, 11.036, 14.308], [2.306, 6.775, 14.324], [-4.89, 3.537, 14.347], [-8.131, 8.397, 14.346], [-3.265, 1.13, 14.35], [-7.837, 3.276, 14.366], [-5.171, 8.608, 14.372], [-2.219, 8.857, 14.382], [-1.988, 3.781, 14.397], [-9.438, 5.674, 14.395], [-6.508, 5.964, 14.391], [0.959, 4.089, 14.419], [-0.658, 6.47, 14.428], [-0.336, 1.401, 14.452], [-3.596, 6.203, 14.481], [-8.204, 10.054, 15.447], [-5.266, 10.308, 15.459], [-10.829, 4.668, 15.464], [2.23, 8.434, 15.461], [-6.613, 7.679, 15.463], [-6.3, 2.554, 15.465], [-3.399, 2.797, 15.478], [-0.696, 8.188, 15.48], [-9.522, 7.416, 15.488], [-5.014, 5.197, 15.492], [-7.915, 4.961, 15.494], [0.928, 5.788, 15.502], [-3.651, 7.936, 15.511], [-2.069, 5.482, 15.518], [-0.464, 3.083, 15.524], [3.758, 7.724, 17.635], [1.096, 2.38, 17.644], [-1.868, 2.106, 17.648], [-4.799, 1.85, 17.642], [2.434, 5.072, 17.644], [-0.513, 4.792, 17.655], [-3.47, 4.503, 17.649], [-6.401, 4.242, 17.645], [-9.336, 3.98, 17.642], [0.824, 7.472, 17.647], [-2.118, 7.202, 17.65], [-5.077, 6.93, 17.643], [-7.996, 6.669, 17.641], [-3.728, 9.614, 17.638], [-6.668, 9.344, 17.631], [2.23, 8.433, 19.803], [-0.442, 3.09, 19.798], [-3.383, 2.822, 19.803], [-6.322, 2.556, 19.803], [0.894, 5.765, 19.801], [-2.048, 5.496, 19.799], [-4.988, 5.229, 19.8], [-7.925, 4.963, 19.799], [-10.862, 4.694, 19.8], [-0.711, 8.168, 19.803], [-3.652, 7.902, 19.797], [-6.589, 7.636, 19.799], [-9.525, 7.368, 19.799], [-5.254, 10.305, 19.8], [-8.189, 10.04, 19.802], [-0.358, 1.4, 20.901], [0.977, 4.072, 20.899], [-1.962, 3.804, 20.899], [-4.902, 3.537, 20.901], [2.313, 6.743, 20.903], [-0.627, 6.475, 20.9], [-3.567, 6.209, 20.898], [-6.505, 5.943, 20.899], [-9.442, 5.675, 20.899], [-3.297, 1.131, 20.903], [-2.231, 8.879, 20.901], [-5.169, 8.614, 20.9], [-8.107, 8.347, 20.901], [-7.841, 3.27, 20.9], [-6.77, 11.018, 20.902], [3.735, 7.722, 22.002], [1.063, 2.379, 22.0], [-1.876, 2.112, 22.001], [-4.816, 1.844, 22.002], [2.398, 5.05, 22.001], [-0.541, 4.782, 21.999], [-3.48, 4.516, 21.999], [-6.42, 4.25, 22.0], [-9.356, 3.983, 22.001], [0.795, 7.454, 22.002], [-2.146, 7.187, 21.999], [-5.083, 6.921, 21.999], [-8.021, 6.654, 22.0], [-3.748, 9.592, 22.001], [-6.685, 9.325, 22.002], [2.202, 8.43, 24.155], [-0.469, 3.088, 24.155], [-3.408, 2.821, 24.154], [-6.348, 2.554, 24.155], [0.866, 5.759, 24.156], [-2.072, 5.492, 24.154], [-5.012, 5.226, 24.155], [-7.95, 4.96, 24.156], [-10.888, 4.692, 24.156], [-0.737, 8.163, 24.155], [-3.676, 7.896, 24.155], [-6.615, 7.63, 24.156], [-9.552, 7.363, 24.156], [-5.279, 10.301, 24.156], [-8.218, 10.033, 24.156], [3.729, 7.718, 26.313], [1.059, 2.376, 26.313], [-1.879, 2.107, 26.311], [-4.818, 1.841, 26.313], [2.394, 5.047, 26.316], [-0.542, 4.779, 26.312], [-3.483, 4.512, 26.311], [-6.422, 4.247, 26.314], [-9.361, 3.979, 26.313], [0.792, 7.45, 26.314], [-2.146, 7.184, 26.312], [-5.088, 6.918, 26.314], [-8.026, 6.651, 26.316], [-3.75, 9.589, 26.313], [-6.691, 9.322, 26.315], [-0.362, 1.398, 27.413], [0.974, 4.069, 27.416], [-1.963, 3.801, 27.411], [-4.902, 3.535, 27.413], [2.309, 6.741, 27.417], [-0.627, 6.473, 27.413], [-3.567, 6.207, 27.412], [-6.508, 5.94, 27.417], [-9.446, 5.673, 27.415], [-3.299, 1.13, 27.414], [-2.23, 8.878, 27.414], [-5.172, 8.612, 27.415], [-8.112, 8.345, 27.419], [-7.842, 3.269, 27.414], [-6.775, 11.017, 27.415], [2.229, 8.433, 28.514], [-0.444, 3.088, 28.514], [-3.379, 2.822, 28.511], [-6.321, 2.555, 28.512], [0.891, 5.759, 28.518], [-2.045, 5.492, 28.508], [-4.985, 5.226, 28.511], [-7.928, 4.96, 28.515], [-10.865, 4.694, 28.514], [-0.71, 8.164, 28.514], [-3.649, 7.898, 28.511], [-6.592, 7.632, 28.516], [-9.531, 7.363, 28.519], [-5.254, 10.305, 28.51], [-8.193, 10.038, 28.518], [3.761, 7.74, 30.681], [1.072, 2.37, 30.688], [-1.848, 2.11, 30.676], [-4.784, 1.85, 30.656], [2.416, 5.042, 30.673], [-0.533, 4.767, 30.674], [-3.446, 4.516, 30.664], [-6.403, 4.25, 30.66], [-9.352, 3.98, 30.676], [0.834, 7.459, 30.665], [-2.122, 7.171, 30.66], [-5.062, 6.923, 30.656], [-8.017, 6.65, 30.673], [-3.731, 9.598, 30.662], [-6.656, 9.341, 30.668]]}, "structure_relaxed_in_r2scan": {"lattice_angstrom": [[4.007, 8.015, 0.0], [-12.022, 4.007, 0.0], [0.059, 4.287, 48.33]], "species": ["V", "V", "V", "V", "V", "V", "V", "V", "V", "V", "V", "V", "V", "V", "V", "C", "C", "C", "C", "C", "C", "C", "C", "C", "C", "C", "C", "C", "C", "C", "V", "V", "V", "V", "V", "V", "V", "V", "V", "V", "V", "V", "V", "V", "V", "Se", "Se", "Se", "Se", "Se", "Se", "Se", "Se", "Zn", "Zn", "Zn", "Zn", "Zn", "Zn", "Se", "Se", "Se", "Se", "Se", "Se", "Se", "Zn", "Zn", "Zn", "Zn", "Zn", "Zn", "Zn", "Se", "Se", "Se", "Se", "Se", "Se", "Se", "Zn", "Zn", "Zn", "Zn", "Zn", "Zn", "Zn", "Se", "Se", "Se", "Se", "Se", "Se", "Se", "Zn", "Zn", "Zn", "Zn", "Zn", "Zn", "Zn", "Se", "Se", "Se", "Se", "Se", "Se", "Se", "Zn", "Zn", "Zn", "Zn", "Zn", "Zn", "Zn", "Se", "Se", "Se", "Se", "Se", "Se", "Se", "Zn", "Zn", "Zn", "Zn", "Zn", "Zn", "Zn", "Se", "Se", "Se", "Se", "Se", "Se", "Se", "Zn", "Zn", "Zn", "Zn", "Zn", "Zn", "Zn", "Se", "Se", "Se", "Se", "Se", "Se", "Se", "Zn", "Zn", "Zn", "Zn", "Zn", "Zn", "Zn", "Se", "Se", "Se", "Se", "Se", "Se", "Se", "Se", "V", "V", "V", "V", "V", "V", "V", "V", "V", "V", "V", "V", "V", "V", "V", "C", "C", "C", "C", "C", "C", "C", "C", "C", "C", "C", "C", "C", "C", "C", "V", "V", "V", "V", "V", "V", "V", "V", "V", "V", "V", "V", "V", "V", "V", "Al", "Al", "Al", "Al", "Al", "Al", "Al", "Al", "Al", "Al", "Al", "Al", "Al", "Al", "Al", "V", "V", "V", "V", "V", "V", "V", "V", "V", "V", "V", "V", "V", "V", "V", "C", "C", "C", "C", "C", "C", "C", "C", "C", "C", "C", "C", "C", "C", "C", "V", "V", "V", "V", "V", "V", "V", "V", "V", "V", "V", "V", "V", "V", "V", "Al", "Al", "Al", "Al", "Al", "Al", "Al", "Al", "Al", "Al", "Al", "Al", "Al", "Al", "Al", "V", "V", "V", "V", "V", "V", "V", "V", "V", "V", "V", "V", "V", "V", "V", "C", "C", "C", "C", "C", "C", "C", "C", "C", "C", "C", "C", "C", "C", "C", "V", "V", "V", "V", "V", "V", "V", "V", "V", "V", "V", "V", "V", "V", "V", "Al", "Al", "Al", "Al", "Al", "Al", "Al", "Al", "Al", "Al", "Al", "Al", "Al", "Al", "Al"], "cartesian_positions_angstrom": [[-0.767, 3.871, -15.608], [-2.361, 6.281, -15.626], [-3.701, 3.604, -15.596], [-11.207, 5.49, -15.593], [-1.03, 8.946, -15.599], [-6.654, 3.367, -15.588], [-4.005, 8.674, -15.572], [-8.25, 5.767, -15.566], [0.588, 6.557, -15.562], [-5.316, 6.043, -15.548], [-5.619, 11.081, -15.563], [-8.531, 10.828, -15.533], [-2.107, 1.192, -15.536], [-9.832, 8.178, -15.54], [-6.902, 8.406, -15.512], [-2.281, 4.563, -14.547], [-2.552, 9.673, -14.519], [-8.175, 4.074, -14.518], [-0.714, 2.207, -14.492], [-0.952, 7.255, -14.508], [-3.618, 1.932, -14.497], [-5.199, 4.309, -14.494], [-9.795, 6.458, -14.475], [0.636, 4.86, -14.482], [-3.877, 6.987, -14.468], [-11.135, 3.798, -14.468], [-5.483, 9.401, -14.438], [-6.825, 6.711, -14.398], [-8.44, 9.138, -14.417], [1.969, 7.558, -14.383], [0.693, 3.173, -13.465], [-9.67, 4.75, -13.473], [-4.053, 10.402, -13.454], [-0.918, 5.562, -13.463], [-3.745, 5.284, -13.463], [-2.478, 7.991, -13.484], [-5.136, 2.602, -13.458], [-6.704, 4.996, -13.378], [-7.044, 10.084, -13.354], [-0.568, 0.543, -13.366], [-8.36, 7.399, -13.357], [-2.21, 2.926, -13.327], [2.023, 5.877, -13.335], [0.373, 8.258, -13.352], [-5.388, 7.708, -13.262], [-6.998, 8.417, -11.581], [-5.105, 5.735, -11.574], [-8.476, 10.973, -11.556], [-8.448, 5.479, -11.546], [-3.622, 8.971, -11.536], [0.213, 6.433, -11.523], [-3.881, 1.915, -11.404], [-0.139, 2.233, -11.356], [-2.193, 4.85, -11.234], [-1.89, 9.783, -9.828], [1.988, 6.04, -9.827], [-10.209, 5.882, -9.749], [-2.022, 2.0, -9.718], [-5.916, 5.989, -9.278], [-2.073, 4.178, -8.711], [-10.084, 3.822, -8.582], [-9.973, 8.011, -8.556], [-1.974, 7.805, -8.519], [-6.09, 3.801, -8.441], [-5.951, 8.136, -8.431], [1.985, 8.017, -8.394], [-0.035, 4.064, -7.189], [-3.998, 4.004, -7.109], [-3.93, 8.015, -7.083], [-8.203, 3.972, -7.078], [-11.936, 4.029, -7.067], [-7.917, 8.01, -7.047], [-0.103, 8.024, -7.051], [-0.012, 2.066, -5.706], [-0.002, 5.995, -5.668], [-8.026, 5.988, -5.67], [-8.024, 10.028, -5.648], [-3.996, 2.022, -5.662], [-4.001, 5.986, -5.663], [-4.01, 10.008, -5.635], [-6.011, 10.018, -4.25], [-10.018, 6.011, -4.25], [-6.011, 2.004, -4.25], [-6.011, 6.011, -4.25], [2.004, 6.011, -4.25], [-2.004, 2.004, -4.25], [-2.004, 6.011, -4.25], [-10.018, 4.007, -2.834], [-10.018, 8.014, -2.834], [-6.011, 4.007, -2.834], [-6.011, 8.014, -2.834], [2.004, 8.014, -2.834], [-2.004, 4.007, -2.834], [-2.004, 8.014, -2.834], [-4.007, 8.014, -1.417], [-8.014, 4.007, -1.417], [0.0, 8.014, -1.417], [-4.007, 4.007, -1.417], [-8.014, 8.014, -1.417], [0.0, 0.0, -1.417], [0.0, 4.007, -1.417], [-4.007, 10.018, 0.0], [-8.014, 6.011, 0.0], [-4.007, 2.004, 0.0], [-4.007, 6.011, 0.0], [-8.014, 10.018, 0.0], [0.0, 2.004, 0.0], [0.0, 6.011, 0.0], [-2.004, 6.011, 1.417], [-2.004, 10.018, 1.417], [2.004, 6.011, 1.417], [-2.004, 2.004, 1.417], [-6.011, 6.011, 1.417], [-6.011, 10.018, 1.417], [-10.018, 6.011, 1.417], [-2.004, 8.014, 2.834], [-6.011, 4.007, 2.834], [2.004, 8.014, 2.834], [-2.004, 4.007, 2.834], [-6.011, 8.014, 2.834], [-10.018, 4.007, 2.834], [-10.018, 8.014, 2.834], [0.0, 4.007, 4.25], [0.0, 8.014, 4.25], [-8.014, 8.014, 4.25], [0.0, 0.0, 4.25], [-4.007, 4.007, 4.25], [-4.007, 8.014, 4.25], [-8.014, 4.007, 4.25], [0.08, 6.014, 5.696], [-3.965, 1.997, 5.657], [-8.054, 10.0, 5.674], [-0.004, 2.009, 5.679], [-3.947, 6.044, 5.675], [-3.954, 10.01, 5.7], [-8.028, 6.007, 5.661], [-6.019, 9.856, 7.01], [-5.991, 6.152, 7.01], [-10.029, 6.022, 7.088], [-1.989, 1.869, 7.119], [-1.909, 6.14, 7.076], [-1.91, 10.01, 7.092], [2.045, 6.04, 7.239], [-2.041, 4.075, 8.379], [-10.113, 3.915, 8.372], [-5.87, 4.095, 8.403], [-6.243, 8.0, 8.547], [1.841, 8.004, 8.631], [-9.928, 7.89, 8.678], [-1.841, 8.101, 8.677], [-8.012, 4.012, 9.428], [-4.096, 7.956, 9.408], [-0.095, 3.875, 9.721], [3.911, 7.941, 9.809], [-3.924, 4.425, 9.895], [-0.896, 8.097, 11.142], [-9.475, 7.485, 11.18], [-0.058, 1.886, 11.284], [-3.698, 6.448, 11.357], [-5.274, 10.079, 11.506], [0.472, 5.699, 11.448], [-8.268, 10.04, 11.472], [-7.925, 5.263, 11.474], [-3.264, 2.7, 11.505], [-6.353, 2.442, 11.52], [2.321, 5.091, 13.263], [-9.361, 3.981, 13.302], [-6.705, 9.342, 13.305], [-4.831, 1.837, 13.277], [3.704, 7.764, 13.322], [-1.789, 2.108, 13.295], [-6.448, 4.238, 13.314], [-3.486, 4.532, 13.308], [-3.758, 9.587, 13.347], [0.703, 7.414, 13.348], [-2.233, 7.134, 13.382], [-5.071, 6.902, 13.399], [1.036, 2.387, 13.416], [-8.054, 6.666, 13.388], [-0.59, 4.794, 13.447], [-6.796, 11.019, 14.364], [2.289, 6.771, 14.368], [-4.9, 3.537, 14.372], [-8.147, 8.364, 14.397], [-3.294, 1.121, 14.362], [-7.85, 3.269, 14.375], [-5.191, 8.587, 14.431], [-2.242, 8.842, 14.422], [-1.994, 3.784, 14.412], [-9.451, 5.684, 14.422], [-6.515, 5.955, 14.418], [0.943, 4.077, 14.435], [-0.667, 6.474, 14.444], [-0.345, 1.399, 14.488], [-3.609, 6.2, 14.494], [-8.223, 10.046, 15.48], [-5.275, 10.309, 15.485], [-10.848, 4.67, 15.506], [2.213, 8.438, 15.48], [-6.626, 7.66, 15.509], [-6.316, 2.556, 15.492], [-3.395, 2.803, 15.48], [-0.713, 8.189, 15.501], [-9.54, 7.407, 15.512], [-5.022, 5.2, 15.504], [-7.934, 4.958, 15.502], [0.897, 5.78, 15.518], [-3.673, 7.924, 15.54], [-2.085, 5.48, 15.537], [-0.48, 3.083, 15.544], [3.754, 7.729, 17.656], [1.089, 2.38, 17.659], [-1.871, 2.11, 17.664], [-4.794, 1.858, 17.652], [2.432, 5.071, 17.664], [-0.512, 4.796, 17.669], [-3.466, 4.504, 17.662], [-6.4, 4.246, 17.658], [-9.328, 3.981, 17.66], [0.828, 7.472, 17.657], [-2.11, 7.199, 17.661], [-5.073, 6.917, 17.656], [-8.003, 6.654, 17.654], [-3.726, 9.618, 17.658], [-6.661, 9.349, 17.654], [2.221, 8.435, 19.802], [-0.453, 3.092, 19.798], [-3.393, 2.823, 19.804], [-6.329, 2.557, 19.802], [0.884, 5.766, 19.799], [-2.058, 5.496, 19.796], [-4.998, 5.228, 19.797], [-7.933, 4.963, 19.8], [-10.87, 4.693, 19.799], [-0.719, 8.169, 19.799], [-3.661, 7.901, 19.793], [-6.6, 7.635, 19.794], [-9.536, 7.367, 19.796], [-5.261, 10.307, 19.8], [-8.199, 10.042, 19.801], [-0.369, 1.399, 20.898], [0.965, 4.071, 20.894], [-1.974, 3.803, 20.896], [-4.914, 3.536, 20.899], [2.301, 6.742, 20.899], [-0.64, 6.475, 20.895], [-3.579, 6.208, 20.894], [-6.517, 5.942, 20.895], [-9.454, 5.674, 20.896], [-3.309, 1.132, 20.899], [-2.242, 8.878, 20.895], [-5.18, 8.612, 20.894], [-8.118, 8.346, 20.894], [-7.85, 3.27, 20.898], [-6.781, 11.017, 20.9], [3.719, 7.721, 21.996], [1.047, 2.378, 21.993], [-1.892, 2.111, 21.996], [-4.832, 1.842, 21.996], [2.382, 5.048, 21.993], [-0.557, 4.782, 21.993], [-3.496, 4.515, 21.994], [-6.434, 4.249, 21.996], [-9.371, 3.981, 21.997], [0.779, 7.453, 21.995], [-2.162, 7.186, 21.993], [-5.099, 6.92, 21.992], [-8.037, 6.653, 21.993], [-3.763, 9.589, 21.994], [-6.701, 9.323, 21.994], [2.179, 8.426, 24.137], [-0.489, 3.085, 24.136], [-3.431, 2.816, 24.136], [-6.37, 2.549, 24.137], [0.846, 5.755, 24.137], [-2.093, 5.488, 24.136], [-5.033, 5.222, 24.137], [-7.971, 4.957, 24.139], [-10.91, 4.688, 24.137], [-0.759, 8.159, 24.137], [-3.698, 7.892, 24.136], [-6.637, 7.625, 24.138], [-9.573, 7.36, 24.137], [-5.301, 10.296, 24.138], [-8.238, 10.028, 24.138], [3.721, 7.719, 26.278], [1.051, 2.378, 26.279], [-1.887, 2.109, 26.274], [-4.827, 1.842, 26.28], [2.385, 5.049, 26.283], [-0.55, 4.782, 26.277], [-3.491, 4.514, 26.277], [-6.431, 4.247, 26.281], [-9.369, 3.98, 26.279], [0.784, 7.452, 26.28], [-2.155, 7.186, 26.278], [-5.097, 6.918, 26.28], [-8.034, 6.653, 26.283], [-3.759, 9.59, 26.28], [-6.699, 9.323, 26.281], [-0.366, 1.399, 27.373], [0.97, 4.071, 27.379], [-1.967, 3.802, 27.371], [-4.907, 3.536, 27.378], [2.304, 6.742, 27.38], [-0.632, 6.475, 27.376], [-3.573, 6.207, 27.373], [-6.513, 5.941, 27.38], [-9.451, 5.674, 27.378], [-3.303, 1.131, 27.375], [-2.236, 8.878, 27.377], [-5.177, 8.612, 27.377], [-8.117, 8.346, 27.383], [-7.847, 3.27, 27.377], [-6.78, 11.018, 27.377], [2.227, 8.438, 28.474], [-0.447, 3.09, 28.472], [-3.38, 2.824, 28.469], [-6.325, 2.558, 28.476], [0.887, 5.764, 28.48], [-2.048, 5.493, 28.466], [-4.988, 5.229, 28.475], [-7.93, 4.962, 28.476], [-10.868, 4.696, 28.472], [-0.712, 8.167, 28.474], [-3.655, 7.899, 28.471], [-6.594, 7.634, 28.478], [-9.535, 7.365, 28.481], [-5.258, 10.307, 28.471], [-8.195, 10.041, 28.479], [3.772, 7.742, 30.625], [1.078, 2.372, 30.629], [-1.838, 2.12, 30.62], [-4.768, 1.861, 30.598], [2.429, 5.054, 30.613], [-0.521, 4.778, 30.615], [-3.433, 4.521, 30.61], [-6.392, 4.257, 30.604], [-9.335, 3.986, 30.617], [0.85, 7.469, 30.608], [-2.106, 7.172, 30.6], [-5.053, 6.927, 30.604], [-8.005, 6.655, 30.616], [-3.727, 9.601, 30.604], [-6.65, 9.347, 30.615]]}}], "notes_on_the_results": {"notes": ["in cell 1 the two interfaces together are rich in the semiconductor's anions, as the search could choose among a face's endings and add atoms; a real contact with fewer to draw on could have another barrier", "the search could add or remove atoms at the chemical potentials given, as if from a reservoir, and the interface energy includes what that gained; had the two crystals been their only source, with pure elements left over, the same cells would give 1.98 J/m², or less if those elements reacted in turn", "the calculated gap is 0.2 to 0.4 eV narrower than the measured one"]}, "run_times": ["structure search with the learned potential PET-MAD, 3 runs (255 to 345 atoms): 1,416 to 1,820 s each on 16 vCPUs (AMD EPYC).", "r²SCAN relaxation in our DFT code (345 atoms): 1,226 s on 60 vCPUs (AMD EPYC).", "r²SCAN single point in our DFT code (345 atoms): 1,373 s on 60 vCPUs (AMD EPYC)."]}